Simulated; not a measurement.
{"material": "Fd-3m NdMg₂(110) on I4/mmm ZrH₂(101)", "family": "joints between two conductors", "design": {"substrate": "ZrH2", "film": "NdMg2", "fit": 1}, "method": "One abrupt interface between two stoichiometric slabs in vacuum, at 0 K, with the film strained to the substrate. Indices are on the axes of each space group's standard setting. Each crystal was relaxed beforehand in r²SCAN+rVV10 in VASP. The learned potential PET-MAD ranked its faces and endings, and with D3 chose the arrangement, and but for magnetic metals and some other magnets set the film's thinning and inner displacements and each slab's far face, which DFT holds as they are. r²SCAN+rVV10 in our DFT code (PAW, 480 eV, dipole correction) relaxed up to 6 Å on each side of the interface, and the same atoms of each slab alone, for up to three pairs of endings. The values are those of the pair with the highest work of separation less the cost of its two cuts, which is the potential's less what the bare slabs gain in DFT.", "check_against_measurements": {"summary": "The works were compared with published values for 30 pairs. The 6 pairs of solid elements, whose values rest on estimated surface energies, were 0.27 J/m² off (root mean square), but the 24 of a metal on a carbide, nitride or boride, mostly measured as liquid drops and then raised by 28% (the median by which the solid metals' calculated surface energies exceed their liquids' measured surface tensions), were 1.3 J/m² too high on average, and their differences hardly beat predicting none (1.15 against 1.26 J/m²). The work functions of 41 faces, nearly all of elements, were 0.31 eV off, and 0.11 eV too low on average. Works between other compounds, and the distance, are unchecked. About a fifth of the library was added after this comparison: most of its magnets, ordered alloys and semimetals, every crystal of over 24 atoms, and those with Pr, Nd or a noble gas.", "properties": {"work of separation": {"bar": "missed, with an error in a change of 1.18 J/m², against a bar of 0.45 and 1.44 for predicting no change", "least_change_taken_as_resolved": "1.45 J/m²"}, "contact potential": {"bar": "missed, with an error in a change of 0.41 eV, against a bar of 0.30 and 0.82 for predicting no change", "least_change_taken_as_resolved": "0.45 eV"}}}, "warnings": ["The 4f electrons of Nd are held in the core, as for a trivalent atom, by pslibrary's PAW files with an added f projector that was set by agreement with VASP.", "Nothing tests how far the two crystals would react in time, or whether this interface could be grown. Other faces, endings or oxygen contents can give very different values."], "substrate": {"formula": "ZrH2", "space_group": "I4/mmm", "lattice_lengths_A": [3.508, 3.508, 4.443], "face": "(101)", "cells_in_the_ending": 1, "outer_planes_before_relaxing": "H, Zr at 0.7 Å, H at 1.4 Å, H at 2.8 Å", "on_the_relaxed_bare_face": "each element's outermost atom lies at a depth of 0.0 Å for H and 0.9 Å for Zr", "bare_work_function_eV": 3.81}, "film": {"formula": "NdMg2", "space_group": "Fd-3m", "lattice_lengths_A": [8.653, 8.653, 8.653], "face": "(110)", "cells_in_the_ending": 1, "outer_planes_before_relaxing": "Nd₂Mg₂, Mg₂ at 1.5 Å", "on_the_relaxed_bare_face": "each element's outermost atom lies at a depth of 0.0 Å for Mg and 0.2 Å for Nd", "note": "The lattice lengths are the unstrained crystal's, and the bare levels the strained film's.", "bare_work_function_eV": 3.25}, "fit": "2 cells of NdMg₂(110) on 11 of ZrH₂(101), with [001] along [31-3], in 109.2 Å² and 180 atoms; the film is strained by +3.4% and −0.2% in the plane and −1.2% along its normal", "values": {"work_of_separation_J_per_m2": 1.74, "shortest_distance_across_A": 2.04, "contact_potential_eV": -0.56}, "standard_errors": {}, "definitions": {"work_of_separation_J_per_m2": "The energy to part the interface into two relaxed slabs, with the film still strained.", "shortest_distance_across_A": "The shortest distance between an atom of the substrate and one of the film.", "contact_potential_eV": "The film's work function less the substrate's, on the bare faces that join."}, "search": ["the learned potential PET-MAD, with D3's dispersion, relaxed 32 placings of 3 pairs of endings, and has a work of separation of 1.76 J/m² for this one", "ZrH₂ ends, before relaxing and in one cell of its face, in H, Zr at 0.7 Å, H at 1.4 Å, H at 2.8 Å", "NdMg₂ ends, before relaxing and in one cell of its face, in Nd₂Mg₂, Mg₂ at 1.5 Å", "the potential has no spin, and was given La in place of Nd"], "other_endings": ["in the same DFT with NdMg₂ ending in Mg, Nd₂Mg₂ at 1.5 Å (the cut goes through a plane of Mg₂, and leaves it partly filled, with Mg), which ranks 0.10 J/m² behind: contact potential −0.25 eV and work of separation 1.64 J/m², with a bare work function of 3.56 eV for NdMg₂ and Mg–H nearest across (its joined cell's furthest atom, of Mg, moved 1.04 Å)", "in the same DFT with NdMg₂ ending in Mg₂, Nd₂Mg₂ at 1.5 Å, which ranks 0.12 J/m² behind: contact potential −0.18 eV and work of separation 1.62 J/m², with a bare work function of 3.62 eV for NdMg₂ and Mg–H nearest across (its joined cell's furthest atom, of Mg, moved 1.25 Å; less sure, for a rearranged joined cell)"], "bonding": "shortest distance across 2.04 Å (Mg–H, the film's atom first); contacts within 1.17 times their covalent radii and 0.7 Å of both atoms' shortest: Nd–H 4.6 per nm² at 2.26–2.69 Å", "structure": {"cell_A": [[-8.142, 2.982, 0.0], [-4.061, -11.928, 0.0], [0.0, 0.0, 35.84]], "symbols": "H Zr H H Zr H H Zr H H Zr H H Zr H H Zr H H Zr H H Zr H H Zr H H Zr H H Zr H H Zr H H Zr H H Zr H H Zr H H Zr H H Zr H H Zr H H Zr H H Zr H H Zr H H Zr H H Zr H H Zr H H Zr H H Zr H H Zr H H Zr H H Zr H H Zr H H Zr H H Zr H H Zr H H Zr H H Zr H H Zr H H Zr H H Zr H H Zr H H Zr H H Zr H H Zr H H Zr H H Zr H Mg Mg Nd Nd Mg Mg Mg Mg Nd Nd Mg Mg Mg Mg Nd Nd Mg Mg Mg Mg Nd Nd Mg Mg Mg Mg Nd Nd Mg Mg Mg Mg Nd Nd Mg Mg Mg Mg Nd Nd Mg Mg Mg Mg Nd Nd Mg Mg", "substrate_atoms": 132, "positions_from_the_learned_potential_A": [[-7.94, -7.46, 6.69], [-9.58, -6.45, 7.55], [-6.44, -8.39, 8.21], [-9.8, -6.31, 9.58], [-6.66, -8.26, 10.34], [-8.33, -7.22, 11.02], [-6.82, -8.16, 12.39], [-8.46, -7.12, 13.09], [-10.11, -6.09, 13.81], [-8.49, -7.06, 15.2], [-8.72, -9.03, 15.89], [-7.0, -8.1, 16.68], [-9.43, -4.48, 6.69], [-2.92, -6.45, 7.55], [-7.93, -5.41, 8.21], [-3.14, -6.31, 9.58], [-8.15, -5.27, 10.34], [-9.81, -4.24, 11.02], [-8.3, -5.18, 12.4], [-9.97, -4.14, 13.05], [-3.47, -6.09, 13.77], [-10.05, -4.05, 15.16], [-10.12, -6.01, 15.89], [-8.48, -4.94, 16.58], [-4.61, -7.46, 6.69], [-6.25, -6.45, 7.55], [-3.11, -8.39, 8.21], [-6.47, -6.31, 9.58], [-3.33, -8.26, 10.34], [-5.0, -7.22, 11.02], [-3.5, -8.15, 12.39], [-5.17, -7.11, 13.06], [-6.8, -6.09, 13.88], [-5.24, -7.04, 15.17], [-5.37, -9.0, 15.83], [-3.66, -7.97, 16.53], [-6.1, -4.48, 6.69], [-7.73, -3.47, 7.55], [-4.6, -5.41, 8.21], [-7.95, -3.33, 9.58], [-4.82, -5.27, 10.34], [-6.48, -4.24, 11.02], [-4.99, -5.17, 12.39], [-6.65, -4.14, 13.08], [-8.3, -3.11, 13.82], [-6.79, -4.08, 15.2], [-6.85, -6.05, 16.03], [-5.17, -4.95, 16.61], [-7.58, -1.49, 6.69], [-9.21, -0.49, 7.55], [-6.08, -2.43, 8.21], [-1.29, -3.33, 9.58], [-6.3, -2.29, 10.34], [-7.96, -1.26, 11.02], [-6.46, -2.18, 12.39], [-8.13, -1.15, 13.06], [-1.65, -3.1, 13.78], [-8.3, -1.04, 15.15], [-8.45, -2.97, 15.9], [-6.78, -1.92, 16.52], [-2.77, -4.48, 6.69], [-4.4, -3.47, 7.55], [-9.41, -2.43, 8.21], [-4.62, -3.33, 9.58], [-9.63, -2.29, 10.34], [-3.15, -4.24, 11.02], [-9.79, -2.19, 12.39], [-3.32, -4.12, 13.04], [-4.98, -3.1, 13.78], [-3.5, -4.04, 15.11], [-3.57, -5.98, 15.82], [-1.96, -4.94, 16.58], [-4.25, -1.49, 6.69], [-5.88, -0.49, 7.55], [-2.75, -2.43, 8.21], [-6.11, -0.35, 9.58], [-2.97, -2.29, 10.34], [-4.63, -1.26, 11.02], [-3.13, -2.16, 12.39], [-4.79, -1.13, 13.08], [-6.46, -0.11, 13.8], [-4.96, -1.01, 15.2], [-5.15, -2.97, 15.83], [-3.44, -2.09, 16.73], [-5.73, 1.49, 6.69], [-7.36, 2.5, 7.55], [-4.23, 0.55, 8.21], [-7.59, 2.63, 9.58], [-4.45, 0.69, 10.34], [-6.11, 1.72, 11.02], [-4.62, 0.81, 12.4], [-6.3, 1.85, 13.08], [-7.93, 2.88, 13.89], [-6.41, 1.98, 15.2], [-6.67, 0.03, 15.86], [-4.95, 0.97, 16.6], [-0.92, -1.49, 6.69], [-2.55, -0.49, 7.55], [-7.56, 0.55, 8.21], [-2.78, -0.35, 9.58], [-7.78, 0.69, 10.34], [-1.3, -1.26, 11.02], [-7.95, 0.81, 12.39], [-1.46, -1.13, 13.1], [-3.13, -0.12, 13.88], [-1.6, -1.02, 15.22], [-1.87, -3.01, 15.83], [-8.32, 0.99, 16.62], [-6.46, -10.44, 6.69], [-8.09, -9.43, 7.55], [-4.96, -11.38, 8.21], [-8.32, -9.29, 9.58], [-5.18, -11.24, 10.34], [-6.84, -10.21, 11.02], [-5.33, -11.12, 12.4], [-7.01, -10.11, 13.08], [-8.65, -9.08, 13.81], [-7.08, -10.08, 15.18], [-3.27, -0.08, 16.03], [-5.64, -10.91, 16.71], [-11.27, -7.46, 6.69], [-4.76, -9.43, 7.55], [-9.77, -8.39, 8.21], [-4.99, -9.29, 9.58], [-9.99, -8.26, 10.34], [-3.51, -10.21, 11.02], [-10.14, -8.14, 12.4], [-3.66, -10.11, 13.07], [-5.31, -9.09, 13.78], [-3.69, -10.02, 15.19], [-12.1, -8.93, 16.04], [-10.3, -7.96, 16.6], [-4.57, -0.75, 29.15], [-9.34, -2.32, 29.15], [-9.5, -5.6, 27.65], [-6.45, -3.43, 27.64], [-3.9, -6.01, 27.7], [-2.89, -3.03, 27.72], [-9.49, -2.28, 26.16], [-4.43, -0.79, 26.15], [-4.44, -4.12, 24.68], [-1.34, -1.93, 24.67], [-6.96, -1.53, 24.62], [-7.98, -4.51, 24.63], [-4.43, -0.79, 23.09], [-9.47, -2.28, 23.11], [-7.48, 0.33, 21.44], [-6.39, -3.41, 21.56], [-3.92, -5.99, 21.72], [-2.85, -3.02, 21.67], [-9.45, -2.31, 20.01], [-4.32, -0.79, 19.9], [-4.45, -4.23, 18.78], [-1.1, -1.92, 18.84], [-6.89, -1.63, 18.54], [-8.09, -4.57, 18.62], [-6.61, -6.71, 29.15], [-11.38, -8.29, 29.15], [-7.47, 0.36, 27.65], [-8.48, -9.39, 27.64], [-1.87, -0.05, 27.7], [-4.92, -8.99, 27.72], [-11.52, -8.24, 26.16], [-6.46, -6.76, 26.15], [-6.47, -10.09, 24.68], [-3.38, -7.89, 24.67], [-8.99, -7.5, 24.62], [-5.95, 1.45, 24.63], [-6.48, -6.73, 23.12], [-11.52, -8.26, 23.12], [-9.59, -5.62, 21.59], [-8.44, -9.4, 21.52], [-1.86, -0.05, 21.69], [-4.95, -8.99, 21.76], [-11.55, -8.26, 20.01], [-6.52, -6.7, 20.04], [-6.48, -10.01, 18.81], [-3.49, -7.89, 18.87], [-9.07, -7.47, 18.59], [-5.85, 1.46, 18.51]], "relaxed_positions_A": [[-7.94, -7.46, 6.69], [-9.58, -6.45, 7.55], [-6.44, -8.39, 8.21], [-9.8, -6.31, 9.58], [-6.66, -8.26, 10.34], [-8.33, -7.22, 11.02], [-6.88, -8.11, 12.39], [-8.53, -7.07, 13.11], [-10.19, -6.04, 13.8], [-8.62, -6.99, 15.21], [-8.91, -8.96, 15.85], [-7.18, -8.09, 16.71], [-9.43, -4.48, 6.69], [-2.92, -6.45, 7.55], [-7.93, -5.41, 8.21], [-3.14, -6.31, 9.58], [-8.15, -5.27, 10.34], [-9.81, -4.24, 11.02], [-8.37, -5.14, 12.41], [-10.05, -4.09, 13.07], [-3.57, -6.04, 13.78], [-10.16, -4.0, 15.15], [-10.27, -5.95, 15.87], [-8.61, -4.92, 16.5], [-4.61, -7.46, 6.69], [-6.25, -6.45, 7.55], [-3.11, -8.39, 8.21], [-6.47, -6.31, 9.58], [-3.33, -8.26, 10.34], [-5.0, -7.22, 11.02], [-3.56, -8.12, 12.39], [-5.25, -7.06, 13.07], [-6.88, -6.03, 13.88], [-5.34, -6.95, 15.17], [-5.57, -8.93, 15.76], [-3.82, -7.91, 16.43], [-6.1, -4.48, 6.69], [-7.73, -3.47, 7.55], [-4.6, -5.41, 8.21], [-7.95, -3.33, 9.58], [-4.82, -5.27, 10.34], [-6.48, -4.24, 11.02], [-5.05, -5.12, 12.4], [-6.73, -4.1, 13.09], [-8.38, -3.07, 13.79], [-6.86, -4.04, 15.18], [-6.96, -6.04, 16.06], [-5.28, -4.86, 16.55], [-7.58, -1.49, 6.69], [-9.21, -0.49, 7.55], [-6.08, -2.43, 8.21], [-1.29, -3.33, 9.58], [-6.3, -2.29, 10.34], [-7.96, -1.26, 11.02], [-6.52, -2.15, 12.4], [-8.21, -1.11, 13.05], [-1.73, -3.04, 13.72], [-8.42, -1.0, 15.11], [-8.53, -2.94, 15.84], [-6.9, -1.85, 16.5], [-2.77, -4.48, 6.69], [-4.4, -3.47, 7.55], [-9.41, -2.43, 8.21], [-4.62, -3.33, 9.58], [-9.63, -2.29, 10.34], [-3.15, -4.24, 11.02], [-9.86, -2.15, 12.39], [-3.4, -4.08, 13.06], [-5.07, -3.06, 13.79], [-3.62, -3.97, 15.12], [-3.64, -5.89, 15.86], [-2.0, -4.86, 16.46], [-4.25, -1.49, 6.69], [-5.88, -0.49, 7.55], [-2.75, -2.43, 8.21], [-6.11, -0.35, 9.58], [-2.97, -2.29, 10.34], [-4.63, -1.26, 11.02], [-3.19, -2.13, 12.39], [-4.87, -1.1, 13.1], [-6.55, -0.06, 13.77], [-5.1, -0.94, 15.21], [-5.25, -2.88, 15.84], [-3.49, -1.96, 16.71], [-5.73, 1.49, 6.69], [-7.36, 2.5, 7.55], [-4.23, 0.55, 8.21], [-7.59, 2.63, 9.58], [-4.45, 0.69, 10.34], [-6.11, 1.72, 11.02], [-4.7, 0.84, 12.4], [-6.39, 1.9, 13.07], [-8.03, 2.93, 13.87], [-6.57, 2.04, 15.16], [-6.83, 0.1, 15.8], [-5.11, 1.04, 16.58], [-0.92, -1.49, 6.69], [-2.55, -0.49, 7.55], [-7.56, 0.55, 8.21], [-2.78, -0.35, 9.58], [-7.78, 0.69, 10.34], [-1.3, -1.26, 11.02], [-8.02, 0.84, 12.39], [-1.55, -1.08, 13.09], [-3.21, -0.05, 13.83], [-1.71, -0.93, 15.17], [-1.98, -2.94, 15.73], [-8.48, 1.06, 16.6], [-6.46, -10.44, 6.69], [-8.09, -9.43, 7.55], [-4.96, -11.38, 8.21], [-8.32, -9.29, 9.58], [-5.18, -11.24, 10.34], [-6.84, -10.21, 11.02], [-5.4, -11.07, 12.4], [-7.1, -10.06, 13.06], [-8.75, -9.04, 13.78], [-7.25, -9.99, 15.13], [-3.42, 0.01, 15.94], [-5.82, -10.82, 16.65], [-11.27, -7.46, 6.69], [-4.76, -9.43, 7.55], [-9.77, -8.39, 8.21], [-4.99, -9.29, 9.58], [-9.99, -8.26, 10.34], [-3.51, -10.21, 11.02], [-10.19, -8.1, 12.4], [-3.73, -10.07, 13.09], [-5.4, -9.05, 13.73], [-3.85, -9.94, 15.19], [-12.25, -8.86, 16.01], [-10.46, -7.88, 16.62], [-4.97, -0.77, 29.02], [-9.74, -2.35, 29.02], [-9.9, -5.63, 27.52], [-6.85, -3.45, 27.52], [-4.3, -6.03, 27.57], [-3.29, -3.05, 27.6], [-9.89, -2.3, 26.03], [-4.83, -0.82, 26.03], [-4.83, -4.14, 24.55], [-1.74, -1.95, 24.54], [-7.36, -1.56, 24.49], [-8.37, -4.54, 24.5], [-4.81, -0.8, 22.93], [-9.92, -2.28, 22.97], [-7.83, 0.29, 21.45], [-6.94, -3.34, 21.52], [-4.34, -5.99, 21.6], [-3.29, -3.03, 21.49], [-9.96, -2.26, 19.8], [-4.71, -0.78, 19.73], [-5.09, -4.31, 18.75], [-1.53, -1.87, 18.64], [-7.28, -1.56, 18.48], [-8.54, -4.61, 18.52], [-7.0, -6.74, 29.02], [-11.77, -8.31, 29.02], [-7.87, 0.34, 27.52], [-8.88, -9.42, 27.52], [-2.27, -0.07, 27.57], [-5.32, -9.01, 27.6], [-11.92, -8.26, 26.03], [-6.86, -6.78, 26.03], [-6.86, -10.11, 24.55], [-3.77, -7.91, 24.54], [-9.39, -7.52, 24.49], [-6.34, 1.43, 24.5], [-6.89, -6.76, 23.0], [-11.93, -8.28, 22.97], [-9.97, -5.64, 21.53], [-8.9, -9.4, 21.48], [-2.26, -0.06, 21.51], [-5.35, -9.0, 21.6], [-11.95, -8.23, 19.88], [-6.95, -6.73, 20.0], [-6.76, -9.92, 18.64], [-3.94, -7.79, 18.68], [-9.44, -7.45, 18.51], [-6.19, 1.55, 18.44]], "largest_force_eV_per_A": 0.066}, "run_times": ["structure search with the learned potential PET-MAD and D3 (180 atoms): 218 s on 16 vCPUs (Intel Xeon).", "r²SCAN+rVV10 relaxation of a slab in our DFT code, 7 runs (48 to 180 atoms): 75 to 1,314 s each on 16 vCPUs (Intel Xeon).", "r²SCAN+rVV10 single point of a slab in our DFT code, 7 runs (48 to 180 atoms): 67 to 348 s each on 16 vCPUs (Intel Xeon)."]}